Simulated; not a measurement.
{"material": "amorphous SiO₂/largely crystalline HfO₂ with an oxide layer of 50% Ra and 50% Zr", "family": "dipole layers between amorphous silica and largely crystalline hafnia", "design": {"dopant": "Zr", "codopant": "Ra", "share": 50}, "added_cations_1e14_per_cm2": {"Ra": 3.63, "Zr": 3.63}, "method": "Learned potentials made this structure. NEP89 quenched the two films, and PET-MAD relaxed them, and then, with every mass set to 25 u, melted the middle of the stack at 5000 K, held it at 3200 K for 4.5 ps, cooled it to 1400 K in 9 ps and then to 100 K, and relaxed it. r²SCAN at 500 eV (PAW, Γ point, dipole correction) then relaxed it for up to 12 steps, towards 0.12 eV/Å. Atoms tagged 0 stayed where the potentials put them, and those tagged 2 moved as one body. The undoped stacks' and crystalline oxides' values were calculated beforehand in the DFT code, with the same PAW files. A threshold shift is the vacuum step of a blank, which is the same stack with a layer of HfO₂, less this stack's.", "check_against_measurements": "This method missed its check: for six elements, differences between mean shifts were 0.32 V off, where 0.25 was allowed and predicting no change gives 0.44. That supports a large change's direction, and not its size. The other quantities are unchecked. No measured shift was compared for Ra. No measured shift was compared for Zr.", "limits": "There is no silicon channel, gate metal or fixed charge, and the layer was put at the interface by hand. The potentials have no explicit long-range electrostatics. PET-MAD's energies favour large dipoles more than r²SCAN's do, so it probably exaggerates differences between layers. The slab's free faces can set its gap. The melt's height is fixed by an assumed volume for each oxide, which the added thickness mostly repeats.", "note": "This is one small glass. Its step scatters from glass to glass by 0.6 to 1.2 V, depending on the layer, so only the mean of many is a prediction. A state's shares are as the DFT code divides it among the atoms, and another division would give other shares.", "zero_of_the_shifts": "The blank only adds HfO₂ to HfO₂, which should shift nothing, yet its vacuum step lies 0.26 ± 0.05 V from that of the stack with no layer, for an unknown cause. So the zero of these shifts is unsure by about that much, and those from the blank were mostly more negative than the measured ones.", "threshold_shift_of_all_cells_V": {"mean": -0.737, "standard_error": 0.071, "cells": 128, "mean_from_the_stack_with_no_layer": -0.472}, "r2SCAN": {"vacuum_step_hafnia_less_silica_eV": -0.644, "slab_gap_eV": 4.035, "highest_filled_state_shares": {"O": 0.95, "Si": 0.0, "Hf": 0.05, "Zr": 0.0, "Ra": 0.0}, "lowest_empty_state_shares": {"O": 0.49, "Si": 0.0, "Hf": 0.32, "Zr": 0.03, "Ra": 0.15}, "threshold_shift_V": -1.742, "largest_force_left_eV_per_angstrom": 0.107, "dopants": {"Ra": {"effective_coordination_number": 6.11, "oxygen_bond_angstrom": 2.8, "share_of_its_oxygens_on_Si": 0.2, "share_of_its_oxygens_on_Hf": 0.8}, "Zr": {"effective_coordination_number": 4.55, "oxygen_bond_angstrom": 2.014, "share_of_its_oxygens_on_Si": 0.33, "share_of_its_oxygens_on_Hf": 0.47}}, "Si_O_Si_bridges": 43, "oxygens_on_one_Si": 10, "O_O_bonds": 0}, "structure_from_the_learned_potentials": {"cell_angstrom": [10.5, 10.5, 30.0], "elements": "O Si Si Si O O O Si O O O Si Si O Si O Si Si Si O Si O O Si O O O Si Si O O O O O Si O O Si O O Si O O O O Si O O Si O O O O Si O Si O O O Si Si O O Si O O O O O O O O Hf O O Hf O O O O Hf O O Hf Hf O Hf O O O Hf O Hf O O O O O Hf O Hf O O O Hf O O Hf O O Hf Hf O O Hf O O O O Hf Hf O O O O Hf O Hf O O Hf O O O Hf O O O Hf O Hf O O Hf Zr O O O O O O Ra Ra Zr Ra Zr O O Ra Zr O O O O", "tags": "11100011111001000110111001011001110001011000001100101011000001110010000121212211121221122211111221212111221211112122221122111122221211222222112111111111111111111111", "positions_angstrom": [[6.218, 6.566, 15.27], [7.342, 3.28, 11.762], [6.314, 7.434, 9.31], [1.159, 3.825, 6.105], [6.919, 7.622, 6.121], [6.469, 1.469, 6.342], [10.295, 4.143, 10.078], [10.071, 4.392, 11.66], [10.453, 7.416, 14.165], [7.419, 0.175, 11.136], [3.984, 5.855, 11.889], [8.874, 3.632, 6.431], [10.361, 4.846, 8.606], [4.03, 0.084, 11.25], [3.841, 4.795, 5.909], [1.033, 4.197, 7.692], [7.846, 0.888, 7.02], [8.177, 1.104, 10.047], [4.215, 9.386, 10.176], [4.77, 3.497, 5.51], [5.109, 5.111, 10.966], [9.774, 0.941, 10.13], [7.174, 0.972, 16.09], [8.081, 8.376, 7.005], [1.217, 0.791, 8.342], [10.312, 3.415, 19.016], [1.856, 8.238, 7.523], [6.77, 10.132, 15.302], [0.474, 0.018, 9.544], [8.982, 2.022, 6.724], [10.392, 9.069, 8.974], [10.003, 4.518, 15.586], [6.22, 6.209, 10.434], [5.68, 8.747, 10.017], [2.26, 1.358, 7.239], [3.602, 4.779, 7.508], [3.718, 9.927, 8.732], [7.779, 0.401, 12.686], [2.317, 4.683, 5.317], [7.667, 2.622, 10.332], [2.587, 0.542, 11.891], [7.567, 8.204, 8.564], [1.594, 2.268, 6.09], [10.159, 4.002, 5.479], [4.715, 6.122, 5.587], [6.066, 3.047, 6.393], [5.922, 4.01, 11.866], [2.568, 2.114, 12.181], [0.318, 7.854, 7.998], [0.245, 6.421, 8.772], [7.343, 4.132, 14.705], [8.157, 9.908, 6.464], [8.074, 9.222, 15.642], [4.162, 3.597, 8.451], [1.444, 10.399, 10.858], [0.872, 6.428, 13.266], [7.372, 3.883, 5.869], [3.384, 2.216, 8.052], [7.768, 0.681, 8.605], [3.17, 9.232, 7.356], [5.41, 7.195, 6.597], [4.238, 4.192, 9.943], [0.041, 5.888, 11.988], [3.412, 7.377, 12.125], [5.585, 6.609, 8.112], [2.811, 0.039, 6.463], [3.356, 8.106, 10.688], [9.612, 7.793, 6.877], [8.996, 4.578, 7.753], [4.389, 8.449, 6.665], [5.712, 3.369, 7.965], [0.123, 3.373, 12.81], [4.255, 10.5, 24.255], [8.477, 4.388, 12.082], [5.728, 0.001, 22.87], [2.399, 3.398, 13.734], [2.963, 8.758, 24.627], [8.248, 6.999, 22.675], [1.667, 10.042, 19.469], [0.423, 1.208, 17.536], [0.445, 3.219, 16.862], [8.251, 3.5, 22.677], [9.554, 8.782, 20.591], [4.256, 3.5, 24.257], [6.84, 5.253, 23.161], [9.738, 1.428, 20.605], [9.205, 0.178, 16.703], [5.723, 7.002, 22.868], [0.156, 1.75, 24.678], [0.156, 8.752, 24.68], [0.946, 1.419, 19.502], [5.632, 4.072, 17.244], [8.677, 3.23, 20.556], [2.011, 1.866, 21.125], [1.255, 5.046, 17.54], [3.002, 0.001, 22.669], [5.403, 8.749, 24.683], [7.048, 6.719, 18.827], [9.508, 3.5, 24.258], [1.884, 5.052, 20.903], [1.589, 5.255, 23.156], [7.568, 3.593, 18.989], [2.388, 2.72, 18.758], [3.226, 8.124, 16.748], [1.593, 1.752, 23.154], [0.472, 7.004, 22.865], [6.963, 8.766, 20.957], [6.843, 1.75, 23.163], [1.767, 7.115, 19.129], [7.18, 1.661, 20.968], [0.374, 8.555, 19.097], [8.215, 6.93, 20.471], [5.728, 3.502, 22.87], [9.441, 5.149, 20.819], [1.592, 8.753, 23.153], [0.477, 0.002, 22.864], [0.154, 5.252, 24.68], [5.401, 5.252, 24.683], [1.814, 5.3, 13.869], [3.079, 3.457, 20.535], [9.505, 7.001, 24.257], [8.254, 10.494, 22.677], [6.828, 5.419, 21.028], [8.263, 0.181, 18.561], [4.936, 3.507, 20.041], [8.254, 10.413, 20.564], [3.0, 3.503, 22.673], [9.51, 10.498, 24.256], [8.214, 5.253, 24.631], [8.216, 1.753, 24.632], [9.059, 3.335, 14.351], [2.96, 5.257, 24.627], [10.151, 8.979, 17.388], [5.343, 9.548, 15.789], [6.841, 8.751, 23.16], [2.996, 7.01, 22.671], [0.475, 3.503, 22.865], [2.964, 1.754, 24.626], [4.252, 7.003, 24.256], [5.404, 1.75, 24.683], [0.474, 5.322, 19.488], [1.759, 2.679, 15.45], [8.214, 8.75, 24.633], [6.053, 4.962, 19.117], [5.506, 4.551, 15.364], [9.266, 10.355, 12.919], [0.288, 10.145, 15.239], [9.48, 2.043, 15.745], [4.262, 8.016, 13.322], [1.852, 7.568, 12.609], [6.676, 10.304, 13.673], [8.666, 6.757, 16.379], [5.956, 1.614, 18.303], [2.881, 6.285, 17.474], [4.23, 8.122, 20.403], [0.375, 9.375, 13.545], [4.235, 5.988, 18.858], [9.687, 6.783, 18.964], [2.625, 0.201, 16.145], [4.635, 7.684, 15.234], [7.723, 2.084, 12.876], [2.206, 10.281, 13.29], [3.815, 5.818, 15.741], [4.25, 3.377, 14.343]]}, "structure_after_r2SCAN": {"cell_angstrom": [10.5, 10.5, 30.0], "elements": "O Si Si Si O O O Si O O O Si Si O Si O Si Si Si O Si O O Si O O O Si Si O O O O O Si O O Si O O Si O O O O Si O O Si O O O O Si O Si O O O Si Si O O Si O O O O O O O O Hf O O Hf O O O O Hf O O Hf Hf O Hf O O O Hf O Hf O O O O O Hf O Hf O O O Hf O O Hf O O Hf Hf O O Hf O O O O Hf Hf O O O O Hf O Hf O O Hf O O O Hf O O O Hf O Hf O O Hf Zr O O O O O O Ra Ra Zr Ra Zr O O Ra Zr O O O O", "tags": "11100011111001000110111001011001110001011000001100101011000001110010000121212211121221122211111221212111221211112122221122111122221211222222112111111111111111111111", "positions_angstrom": [[6.337, 6.479, 15.38], [7.403, 3.294, 11.767], [6.312, 7.439, 9.313], [1.159, 3.825, 6.105], [6.919, 7.622, 6.121], [6.469, 1.469, 6.342], [10.34, 4.144, 10.072], [10.111, 4.38, 11.669], [10.526, 7.356, 14.183], [7.462, 0.166, 11.172], [4.006, 5.829, 11.865], [8.874, 3.632, 6.431], [10.361, 4.846, 8.606], [4.049, 0.097, 11.25], [3.841, 4.795, 5.909], [1.033, 4.197, 7.692], [7.846, 0.888, 7.02], [8.184, 1.091, 10.059], [4.223, 9.396, 10.185], [4.77, 3.497, 5.51], [5.141, 5.095, 10.966], [9.782, 0.936, 10.117], [7.298, 0.868, 16.209], [8.081, 8.376, 7.005], [1.217, 0.791, 8.342], [10.605, 3.255, 19.118], [1.856, 8.238, 7.523], [6.912, 10.059, 15.362], [0.486, 0.017, 9.552], [8.982, 2.022, 6.724], [10.392, 9.069, 8.974], [10.144, 4.42, 15.666], [6.232, 6.218, 10.427], [5.692, 8.769, 9.993], [2.26, 1.358, 7.239], [3.602, 4.779, 7.508], [3.718, 9.927, 8.732], [7.844, 0.417, 12.723], [2.317, 4.683, 5.317], [7.686, 2.612, 10.333], [2.599, 0.524, 11.913], [7.567, 8.204, 8.564], [1.594, 2.268, 6.09], [10.159, 4.002, 5.479], [4.715, 6.122, 5.587], [6.066, 3.047, 6.393], [5.972, 4.008, 11.852], [2.599, 2.092, 12.24], [0.318, 7.854, 7.998], [0.245, 6.421, 8.772], [7.495, 4.094, 14.713], [8.157, 9.908, 6.464], [8.231, 9.154, 15.636], [4.162, 3.597, 8.451], [1.481, 10.412, 10.832], [0.959, 6.383, 13.29], [7.372, 3.883, 5.869], [3.384, 2.216, 8.052], [7.768, 0.681, 8.605], [3.17, 9.232, 7.356], [5.41, 7.195, 6.597], [4.261, 4.178, 9.941], [0.143, 5.858, 11.992], [3.492, 7.359, 12.159], [5.585, 6.609, 8.112], [2.811, 0.039, 6.463], [3.401, 8.108, 10.724], [9.612, 7.793, 6.877], [8.996, 4.578, 7.753], [4.389, 8.449, 6.665], [5.712, 3.369, 7.965], [0.126, 3.347, 12.816], [4.624, 10.255, 24.352], [8.509, 4.441, 12.005], [6.096, -0.244, 22.967], [2.538, 3.355, 13.814], [3.331, 8.512, 24.724], [8.616, 6.754, 22.772], [1.945, 9.904, 19.335], [0.554, 1.121, 17.606], [0.58, 3.107, 16.91], [8.619, 3.255, 22.773], [9.923, 8.634, 20.632], [4.624, 3.255, 24.354], [7.208, 5.008, 23.258], [10.042, 1.236, 20.662], [9.351, 0.063, 16.781], [6.091, 6.756, 22.964], [0.525, 1.505, 24.775], [0.524, 8.506, 24.777], [1.249, 1.263, 19.544], [5.864, 3.933, 17.311], [8.954, 3.043, 20.62], [2.318, 1.622, 21.206], [1.516, 4.857, 17.632], [3.37, -0.244, 22.766], [5.772, 8.504, 24.78], [7.264, 6.552, 18.975], [9.876, 3.255, 24.355], [2.174, 4.816, 21.0], [1.957, 5.01, 23.252], [7.846, 3.379, 19.054], [2.742, 2.491, 18.847], [3.407, 7.962, 16.848], [1.961, 1.507, 23.251], [0.84, 6.758, 22.962], [7.329, 8.528, 21.078], [7.211, 1.505, 23.26], [2.037, 6.935, 19.229], [7.495, 1.445, 21.081], [0.649, 8.387, 19.084], [8.512, 6.727, 20.548], [6.096, 3.256, 22.967], [9.755, 4.96, 20.917], [1.96, 8.508, 23.25], [0.845, -0.243, 22.961], [0.522, 5.007, 24.777], [5.769, 5.007, 24.78], [1.88, 5.237, 13.901], [3.376, 3.243, 20.634], [9.874, 6.756, 24.354], [8.622, 10.249, 22.774], [7.185, 5.158, 21.116], [8.442, -0.021, 18.654], [5.238, 3.325, 20.181], [8.586, 10.225, 20.644], [3.368, 3.258, 22.77], [9.879, 10.253, 24.353], [8.582, 5.008, 24.728], [8.585, 1.508, 24.729], [9.189, 3.252, 14.43], [3.328, 5.012, 24.723], [10.345, 8.851, 17.419], [5.497, 9.425, 15.836], [7.209, 8.506, 23.257], [3.364, 6.765, 22.768], [0.843, 3.258, 22.962], [3.332, 1.508, 24.723], [4.621, 6.758, 24.352], [5.772, 1.505, 24.78], [0.766, 5.162, 19.591], [1.916, 2.599, 15.512], [8.582, 8.505, 24.73], [6.327, 4.752, 19.201], [5.677, 4.465, 15.45], [9.339, 10.398, 12.963], [0.398, 10.094, 15.297], [9.596, 1.946, 15.804], [4.392, 7.938, 13.343], [1.946, 7.521, 12.653], [6.768, 10.327, 13.743], [8.828, 6.686, 16.447], [6.095, 1.413, 18.472], [3.138, 6.102, 17.59], [4.634, 7.856, 20.544], [0.41, 9.347, 13.615], [4.499, 5.754, 18.967], [9.955, 6.603, 19.029], [2.745, 0.079, 16.331], [4.753, 7.575, 15.287], [7.785, 2.102, 12.873], [2.234, 10.224, 13.278], [3.962, 5.683, 15.791], [4.395, 3.375, 14.329]]}, "run_times": ["melt and quench of 2 cells with the learned potential PET-MAD, 64 runs (164 atoms): 1,951 to 5,797 s each on 4 vCPUs (AMD EPYC, Intel Xeon).", "r²SCAN relaxation, 128 runs (164 atoms): 260 to 1,866 s each on 16 vCPUs (AMD EPYC, Intel Xeon).", "HSE06 single point, 4 runs (164 atoms): 632 to 1,075 s each on 16 vCPUs (AMD EPYC, Intel Xeon)."]}